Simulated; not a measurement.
{"property": "capture of carriers at a defect's level", "host": "β-Ga₂O₃", "formula": "Ga2O3", "space_group": "C2/m", "defect": "Al on a site of Ga next to an interstitial O", "symbol": "Al_Ga–O_i", "level": "(-1/-2)", "lies_on": "site 2 of Ga's 2 kinds (6 O at a mean 2.00 Å in the crystal)", "series": ["Capture at the levels of Al_Ga–O_i in β-Ga₂O₃", "Capture at the (-1/-2) level of Al_Ga in β-Ga₂O₃, alone and with a neighbouring defect", "Capture at the (-1/-2) level of O_i in β-Ga₂O₃, alone and with a neighbouring defect"], "method": "Every value is calculated by DFT, and not measured, in our plane-wave PAW DFT code. Each is under its method's name: the screened hybrid HSE06; DD-r²SCAN, which is r²SCAN with a share of 1/ε∞ = 0.265 of unscreened exact exchange; the middle-range hybrid HISS; or plain r²SCAN, whose gap is too narrow. The cell has 170 sites, on r²SCAN's lattice, with one mean-value k-point and smooth cutoffs centred on 510 eV (HSE06 and HISS) and 540 eV (DD-r²SCAN and r²SCAN). Each charge's start came from a search of many sites, shapes and spins in r²SCAN and HSE06, on an earlier build. HSE06 relaxed those starts. To find two states that a downhill path joins, one charge's structure is then given the other charge and relaxed. Each method relaxed both states at those spins, and followed each along the line through the minima, with closed shells kept unpolarised. Lower electronic states were searched for at both minima's structures, and not at the other points. The points take a looser SCF tolerance than the default, which moved a test's energy by under 0.2 meV. Where the carrier leaves its orbital on the defect, the difference of the two curves is extended as a straight line. Levels have Kumagai and Oba's correction (Phys. Rev. B 89, 195205), and count from that method's own band edges. The ions beyond the cell are added, as a second vibration that a point charge displaces, to the relaxation energies, Huang–Rhys factors, light, barriers and cross-sections. Cross-sections follow Alkauskas, Yan and Van de Walle (Phys. Rev. B 90, 075202), on each method's anharmonic curves. All take HSE06's electron–phonon coupling with the bands within 26 meV of the edge, uncorrected for the cell's charge, and a point charge's Sommerfeld factor at HSE06's harmonic mean mass. That analysis is by our own code. There is no spin–orbit coupling, dispersion term, vibrational entropy or narrowing of the gap by vibrations.", "lab_check": {"result": "This kind missed most of the marks that were set before it was compared with measurements. Only its levels passed. The figures are HSE06's, mostly for Si, Ge and GaN, and no gate oxide or silicon nitride was checked.", "levels": "Passed in HSE06 and DD-r²SCAN, and missed in the other two. 55 of 57 were found, and missed by 0.13 eV on average (10% of the gap), and by up to 0.67. DD-r²SCAN's missed by 0.13, HISS's by 0.18 and r²SCAN's by 0.28. Differences within a host missed by 0.14 eV, which is 90% of their mean size, though those over 0.2 eV had the right sign in 93% of pairs. The only three in oxides (Ga₂O₃ and ZnO) were all about 0.4 eV too shallow (34 to 71% of their depth). HSE06's gaps of GaN and AlN are 8% too narrow, and the other hybrids' 5 to 16% too wide. Oxides' gaps may be further off.", "relaxation_energies": "Missed. 20 were too large by 0.17 eV on average (53% of the measured mean), as an offset and not a factor, and the other hybrids' were larger still. In GaN about 0.07 eV of that comes from how the measured ones are defined. Changes within a host were good to 28%, and those over 0.1 eV had the right sign in 96% of pairs. Ten phonon energies were 37% too low, largely as they leave out the ions beyond the cell.", "light": "Missed. All 16 energies were too low, by 0.45 eV on average (17%; DD-r²SCAN's missed by 12% and HISS's by 11%) and by up to 1.3 in ZnO, though changes over 0.2 eV within a host all had the right sign. Ten widths in GaN were within 11% on average, but their order was unreliable.", "cross_sections": "Missed badly. 30 of 44 got a value. The 16 that release under three times their relaxation energy were off by a median factor of 10, and by up to 10⁵. The other 14 were off by a median factor of about 6,000, and by up to 10¹⁰ or more, nearly all too low, as were all 7 at attractive centres.", "barriers": "Missed. The cross-sections' own had a value for only 11, which missed by 0.02 eV on average, or as much as their size. Of the 16 classical barriers on the curves, 8 were under 0.1 eV, and the rest were 0.12 to 2.3 eV. So a high barrier or a small cross-section here doesn't show that the real capture is slow."}, "known_error": "A random sample, of 69 levels of 25 defects, was repeated in HSE06 in a cell about twice as large, at one k-point. In gaps over 2 eV the levels moved by 0.3% of the gap on average, the relaxation energies by 1.5% of their mean and the barriers by 5% of theirs. In narrower gaps those were 1.3%, 7% and 27%, the last mostly in a few cases. Cross-sections typically moved under twofold, but at worst by over 10⁵ (in Ge). By the later, fuller set of those repeats, about one in nine distances between the minima, and one in seven Huang–Rhys factors, moved by 10% or more. Searching 26 crossings in all coordinates changed their barriers by about 20% of their mean, and lowered 5 by over 0.1 eV. In a small cell, VASP's HSE06 repeated 172 sums of the two relaxation energies to 0.3% of their mean in the wider gaps, and to 0.5% in the narrower. In one more it ended in another electronic state, and was 55% higher. A barrier that rests on an extended curve is rough. Searching 61 defects again, with three times the random moves, found a lower state at 7 of their 183 stable charges (4%).", "definitions": "Q is the mass-weighted distance along the straight line from the higher charge's minimum (x = 0) to the lower's (x = 1). A charge's relaxation energy is its energy at the other's structure above its own minimum. Its phonon energy is from the cell's curvature along Q about that minimum, and its Huang–Rhys factor counts the phonons in its relaxation. A barrier on the curves is the least classical energy at which the two states meet, with the carrier at its band's edge. Tunnelling or a crossing off the line can make a real activation energy far lower, and a repulsive centre's field adds to it. Marcus's is (released − λ)²/4λ, for the mean relaxation energy λ, where the two are within twofold. A capture is inverted if it releases more than the final charge's relaxation energy. Light's energies are vertical ones, between the level and that band's edge. They're given where they lie in the gap and both charges keep the carrier on the defect, and don't show that it glows. A width is at half height, for a Gaussian. It takes one vibration along the line for all those in the cell, and so is narrower than they would give wherever soft and stiff ones both take part. A cross-section is for direct capture by many phonons alone, into one final structure, and is the coefficient over √(3kT/m), with the density-of-states mass. It leaves out capture through excited or hydrogen-like states, other vibrations, Auger capture and light, so a real one can be far larger. The carrier is taken to be in its band, though many oxides trap holes by themselves. A host's atom between the sites, with an empty site beside it, has sometimes just swung aside by about 1 Å, with its bonds whole. A small v is a vacancy.", "notes_with_values_in_HSE06_unless_they_name_another_method": ["In this host HSE06 traps a hole with no defect, about 0.24 eV from its band's edge. So a defect binds one only by as much as its level is deeper than that.", "Some of these results are doubtful; see the notes after them."], "band_gap_eV": {"HSE06": 4.21, "DD-r²SCAN": 5.54, "HISS": 5.39, "r²SCAN": 3.02}, "level_above_valence_band_eV": {"HSE06": 2.93, "DD-r²SCAN": 3.72, "HISS": 3.57, "r²SCAN": 2.14}, "distance_between_the_minima_u½Å": {"HSE06": 6.16, "DD-r²SCAN": 6.28, "HISS": 6.26, "r²SCAN": 6.07}, "longest_move_of_an_atom_Å": {"HSE06": 0.77, "DD-r²SCAN": 0.77, "HISS": 0.78, "r²SCAN": 0.76}, "part_of_each_relaxation_energy_from_ions_beyond_the_cell_eV": 0.3, "states": [{"charge": -1, "net_spin_μB": 1, "structure_in_HSE06": "One O lies between the sites, with 4 Ga at 1.99 to 2.54 Å and 2 O at 2.12 to 2.13 Å. One Al lies on a 6-fold site of Ga, with 6 O at 1.81 to 2.02 Å. Those two atoms are 3.47 Å apart.", "relaxation_energy_eV": {"HSE06": 1.95, "DD-r²SCAN": 2.16, "HISS": 2.21, "r²SCAN": 1.62}, "phonon_energy_meV": {"HSE06": 19, "DD-r²SCAN": 20, "HISS": 20, "r²SCAN": 19}, "Huang_Rhys_factor": {"HSE06": 90.0, "DD-r²SCAN": 98.0, "HISS": 100.0, "r²SCAN": 75.0}}, {"charge": -2, "net_spin_μB": 0, "structure_in_HSE06": "One O lies between the sites, with 4 Ga at 2.03 to 2.09 Å and 3 O at 2.37 to 2.40 Å. One Al lies on a 6-fold site of Ga, with 6 O at 1.77 to 1.99 Å. Those two atoms are 4.01 Å apart. Of the host's other atoms, these have drawn together: O–Ga from 3.30 to 2.19 Å.", "relaxation_energy_eV": {"HSE06": 2.38, "DD-r²SCAN": 2.56, "HISS": 2.62, "r²SCAN": 2.06}, "phonon_energy_meV": {"HSE06": 34, "DD-r²SCAN": 34, "HISS": 35, "r²SCAN": 33}, "Huang_Rhys_factor": {"HSE06": 66.0, "DD-r²SCAN": 70.0, "HISS": 71.0, "r²SCAN": 57.0}}], "electron_capture": {"reaction": "Al_Ga–O_i(-1) + e⁻ → Al_Ga–O_i(-2)", "centre": "repulsive", "energy_released_eV": {"HSE06": 1.28, "DD-r²SCAN": 1.82, "HISS": 1.82, "r²SCAN": 0.88}, "barrier_on_the_curves_eV": {"HSE06": 0.19, "DD-r²SCAN": 0.09, "HISS": 0.1, "r²SCAN": 0.26}, "Marcus's_barrier_eV": {"HSE06": 0.09, "DD-r²SCAN": 0.03, "HISS": 0.04, "r²SCAN": 0.13}, "absorbed_light_that_frees_the_carrier_eV": {"HSE06": 3.23, "DD-r²SCAN": 3.98, "HISS": 4.03, "r²SCAN": 2.5}, "direct_multiphonon_cross_section_at_300_K_cm²": {"HSE06": 2.8e-21, "DD-r²SCAN": 4.8e-20, "HISS": 3.6e-20, "r²SCAN": 2.8e-22}, "its_range_among_the_hybrids_in_decades": 1.2, "in_HSE06": {"coupling_eV_per_u½Å": 0.005, "coupling_taken_at": "Al_Ga–O_i(-1)", "Sommerfeld_factor_at_300_K": 0.029, "coefficient_at_300_K_cm³_per_s": 6.4e-14, "cross_section_cm²": {"150 K": 8.4e-24, "450 K": 2.9e-20}, "its_activation_energy_near_300_K_eV": 0.17}}, "hole_capture": {"reaction": "Al_Ga–O_i(-2) + h⁺ → Al_Ga–O_i(-1)", "centre": "attractive", "energy_released_eV": {"HSE06": 2.93, "DD-r²SCAN": 3.72, "HISS": 3.57, "r²SCAN": 2.14}, "barrier_rests_on_an_extended_curve_in": "r²SCAN", "barrier_on_the_curves_eV": {"HSE06": "not found, as the level stops moving", "DD-r²SCAN": "not found, as the level stops moving", "HISS": "not found, as the level stops moving", "r²SCAN": "0.0 to 0.1, by where the extension begins"}, "Marcus's_barrier_eV": {"HSE06": 0.07, "DD-r²SCAN": 0.19, "HISS": 0.14, "r²SCAN": 0.01}, "emitted_light_eV": {"HSE06": 0.98, "DD-r²SCAN": 1.56, "HISS": 1.36, "r²SCAN": 0.53}, "no_cross_section": "The curves give none."}, "agreement_between_methods": {"the_level_lies": {"in the gap's upper half": "HSE06, DD-r²SCAN, HISS and r²SCAN"}, "the_electron's_capture_is": {"not inverted": "HSE06, DD-r²SCAN, HISS and r²SCAN"}, "the_hole's_capture_is": {"inverted": "HSE06, DD-r²SCAN, HISS and r²SCAN"}, "range_of_λ_among_the_hybrids_as_percent_of_its_mean": 11}, "atoms_in_HSE06": {"orbital_that_takes_the_carrier": "By Löwdin's projections at x = 0.43 and one k-point, which can make like atoms differ, it has 60% on O1 (mostly p), 17% on O2 (mostly p) and 14% on O8 (mostly p), and 1% on the half of the atoms that is furthest from the defect.", "bonds_and_near_distances_that_change_most_Å_from_-1_to_-2": ["Ga4–O1 2.991 → 2.091", "Ga3–O1 2.481 → 2.028", "Ga3–O10 2.113 → 2.516", "O8–Ga5 2.578 → 2.189", "Ga3–O7 2.195 → 2.519", "O1–O8 2.13 → 2.40", "O1–O2 2.12 → 2.39", "Ga4–O11 1.851 → 1.949"], "columns": "atom | place at x = 0, in Å from the defect's middle | move to x = 1, in Å | moments at x = 0 and 1, in μB | Bader charges likewise", "nearest_atoms": ["O1 | 0.83 1.19 -0.95 | -0.26 0.70 -0.19 | 0.66 0.00 | -0.94 -1.38", "Al1 | -0.83 -1.19 0.95 | 0.01 -0.04 0.02 | 0.00 0.00 | 2.59 2.59", "O2 | -0.89 0.24 -0.15 | 0.20 -0.14 -0.03 | 0.17 0.00 | -1.36 -1.46", "O3 | -2.69 -1.22 0.66 | 0.01 -0.01 -0.01 | 0.01 0.00 | -1.42 -1.43", "O4 | -0.46 -2.60 -0.27 | 0.00 -0.05 0.01 | 0.00 0.00 | -1.44 -1.44", "O5 | -0.92 -2.63 2.25 | 0.00 -0.04 0.01 | 0.00 0.00 | -1.44 -1.44", "O6 | 1.07 -1.13 1.48 | 0.03 -0.06 0.03 | 0.00 0.00 | -1.43 -1.43", "Ga1 | 2.36 1.86 0.13 | -0.09 0.04 -0.15 | 0.00 0.00 | 2.02 2.00", "Ga2 | -0.69 0.44 -2.01 | 0.07 0.04 0.02 | 0.00 0.00 | 2.02 2.01", "O7 | -0.92 0.30 2.32 | 0.01 -0.12 0.01 | 0.00 0.00 | -1.42 -1.43", "O8 | 2.64 2.00 -1.73 | 0.24 -0.09 -0.06 | 0.16 0.00 | -1.26 -1.33", "Ga3 | -0.75 1.90 0.83 | 0.14 -0.01 -0.32 | 0.00 0.00 | 2.05 2.03", "O9 | -0.43 3.47 -0.29 | -0.26 0.19 0.09 | 0.00 0.00 | -1.34 -1.34", "Ga4 | -0.79 3.43 -2.09 | 0.15 -0.08 0.07 | 0.00 0.00 | 1.98 2.00", "O10 | -0.91 3.44 2.27 | 0.01 0.13 0.10 | 0.00 0.00 | -1.35 -1.35", "Ga5 | 5.19 1.92 -2.12 | -0.14 -0.02 0.01 | 0.00 0.00 | 1.99 2.00", "O11 | -1.81 4.95 -2.40 | 0.05 -0.05 -0.02 | 0.00 0.00 | -1.34 -1.34"]}, "curves_in_HSE06": {"columns": "x | Q in u½Å | the cell's energy in eV above its own minimum, of Al_Ga–O_i(-1) | of Al_Ga–O_i(-2). Brackets mark a point that the curve leaves out, as one charge's electrons are changing their state there or before it, and a dash one that wasn't obtained.", "points": ["-1.01 | -6.20 | 2.618 | 4.630", "-0.79 | -4.85 | 1.444 | 3.662", "-0.56 | -3.46 | 0.652 | 3.037", "-0.30 | -1.84 | 0.163 | 2.573", "0.00 | 0.00 | 0.000 | 2.086", "0.14 | 0.88 | 0.032 | 1.779", "0.29 | 1.76 | 0.128 | 1.415", "0.43 | 2.64 | 0.287 | 1.026", "0.57 | 3.52 | 0.517 | 0.649", "0.71 | 4.40 | 0.825 | 0.322", "0.86 | 5.28 | 1.215 | 0.090", "1.00 | 6.16 | (1.653) | 0.000", "1.18 | 7.29 | (2.131) | 0.196", "1.31 | 8.09 | – | 0.645", "1.44 | 8.87 | – | 1.457", "1.55 | 9.57 | – | 2.672"]}, "repeats": {"HSE06_in_80_sites_at_one_k_point": {"note": "An atom ended 0.3 Å from its start.", "level_above_valence_band_eV": 2.96, "distance_u½Å": 6.42, "relaxation_energies_eV": [1.91, 2.53], "barriers_eV": {"electron": 0.23}}, "HSE06_in_340_sites_at_one_k_point": {"level_above_valence_band_eV": 2.93, "distance_u½Å": 6.33, "relaxation_energies_eV": [1.94, 2.4], "barriers_eV": {"electron": 0.2, "hole": "not found, as the level stops moving"}, "cross_sections_at_300_K_cm²": {"electron": 1.5e-21}}, "electron's_barrier_in_HSE06_by_a_search_in_all_coordinates_eV": "0.14"}, "host_crystal": {"primitive_cell_Å": ["0.0000 3.0398 0.0000", "-1.3888 0.0000 5.6410", "6.1283 -1.5199 0.0022"], "supercell_matrix": [[-2, -2, -1], [-4, 1, 0], [1, -1, -2]], "nearest_image_Å": 12.6, "means_over_directions_in_r²SCAN": {"optical_permittivity": 3.78, "static_permittivity": 11.0, "mean_longitudinal_optical_phonon_meV": 80}, "masses_of_one_band_and_valley_in_HSE06": {"electron": {"density_of_states": 0.27, "harmonic_mean": 0.27}, "hole": {"density_of_states": 3.7, "harmonic_mean": 3.6}}}, "notes_on_the_results": {"notes_with_values_in_HSE06_unless_they_name_another_method": ["Al_Ga–O_i(-1) is never the lowest charge (a negative U), by at least 0.32 eV: 0 and -2 are equal at 3.26 eV from the valence band's edge.", "At the other charge's structure Al_Ga–O_i(-2) has a lower electronic state than the one whose values are given: by 0.05 eV in r²SCAN (net spin 0 μB).", "When the lowest Al_Ga–O_i(-2) was given a hole, it relaxed to a state 0.11 eV above the lowest Al_Ga–O_i(-1).", "In HSE06, DD-r²SCAN and HISS the level stops moving along the line before it reaches the valence band. An excited state, which an extended curve may follow, or other motions could still take it there, so this doesn't show that holes are captured slowly.", "In HSE06, DD-r²SCAN, HISS and r²SCAN the carrier changes its orbital on the defect between the minima. The curves keep to one orbital, so barriers beyond that change are less sure.", "In HSE06, DD-r²SCAN, HISS and r²SCAN an atom moves by over 0.6 Å, so one straight vibration describes the change only roughly."]}, "run_times": ["HSE06 relaxation and search for lower electronic states in our DFT code, 4 runs (171 atoms): 28 to 40 s each on one H100.", "HSE06 in our DFT code: both charges' relaxations, the points of both curves, and the searches for lower electronic states, 3 runs (81 to 341 atoms): 92 to 762 s each on one H100.", "HSE06 relaxation of the perfect supercell, and band edges in the primitive cell, in our DFT code, 3 runs (80 to 340 atoms): 13 to 27 s each on one H200.", "HSE06 electron–phonon couplings with the band edges in our DFT code, 2 runs (171 to 341 atoms): 162 to 833 s each on one H100.", "DD-r²SCAN in our DFT code: both charges' relaxations, the points of both curves, and the searches for lower electronic states (171 atoms): 293 s on one H100.", "DD-r²SCAN relaxation of the perfect supercell, and band edges in the primitive cell, in our DFT code (170 atoms): 17 s on one H200.", "HISS in our DFT code: both charges' relaxations, the points of both curves, and the searches for lower electronic states (171 atoms): 349 s on one H100.", "HISS relaxation of the perfect supercell, and band edges in the primitive cell, in our DFT code (170 atoms): 51 s on one H200.", "r²SCAN in our DFT code: both charges' relaxations, the points of both curves, and the searches for lower electronic states (171 atoms): 1,312 s on 32 vCPUs (AMD EPYC 9755).", "r²SCAN relaxation of the perfect supercell, and band edges in the primitive cell, in our DFT code (170 atoms): 20 s on 32 vCPUs (AMD EPYC).", "HSE06 search for the two states' crossing in all coordinates, in our DFT code, 2 runs (171 atoms): 781 to 1,061 s each on one H100.", "two points in the RPA on HSE06's orbitals in our DFT code, in the small cell, 2 runs (81 atoms): 121 to 199 s each on one H100."]}